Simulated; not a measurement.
{"formula": "Ga2VCl8", "space_group": "C2/c", "property": "altermagnetism and spin splitting", "method": {"name": "r²SCAN+U+rVV10 (U = 1 eV on V)", "program": "dft", "known_error": "Its classing of a given order agreed with a second analysis for all 137 antiferromagnets in our tests, so it is as sure as the calculated order and structure."}, "notes": ["These values belong to the calculated collinear order, which may well not be the real one, and another order would have others.", "The remaining notes are on the crystal's structure and ground state.", "In our tests on five chlorides and bromides, the gap in r²SCAN with a U was up to 1.5 eV too narrow.", "r²SCAN+U+rVV10 can choose the wrong magnetic order, or give one to a crystal that really has none."], "structure": {"cell": {"a": 16.984, "b": 7.465, "c": 11.709, "beta": 131.92}, "sites": [["Ga", "8f", 0.0903, 0.2572, 0.0367], ["V", "4e", 0, 1.0123, 0.25], ["Cl", "8f", 0.0718, 0.2264, 0.6913], ["Cl", "8f", 0.0886, 0.2564, 0.2236], ["Cl", "8f", 0.1594, 0.0095, 0.0298], ["Cl", "8f", 0.1666, 0.4949, 0.0532]], "relaxed_in": "r²SCAN+U+rVV10 (U = 1 eV on V)", "starting_structure": "a calculated one from the Alexandria database"}, "values": {"is_altermagnet": false, "largest_spin_moment_within_a_sphere_μB": 2.49}, "ground_state": {"method": "r²SCAN+U+rVV10", "program": "dft", "energy_above_hull_meV_per_atom": 0, "magnetic_order": "antiferromagnetic"}, "notes_on_the_results": {"notes": ["In the calculated order, spins are opposed in all of the V–V pairs at 5.86 Å and in all at 7.25 Å. The real crystal's pattern can be another.", "It isn't an altermagnet, since an inversion takes one spin's atoms to the other's, which makes the two spins' bands the same at every k-point. None of the orders that were searched is one."]}}